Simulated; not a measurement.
{"formula": "VTeF2", "space_group": "P2/c", "property": "Bader charges", "method": {"name": "r²SCAN+U+rVV10 (U = 1 eV on V), with Bader's analysis of the density", "program": "our DFT code", "known_error": "In our tests on over 100 crystals, our DFT code's and VASP's mean charges of an element differed by 0.01 e in the median, and by about 0.3 e at most, in perchlorates, where our DFT code's match a calculation with all the electrons."}, "notes": ["A Bader charge is not an oxidation state: in a salt it's usually smaller, and in an alloy it also counts how the atoms share the space.", "Our own script averages the atoms' charges, and gives any maximum of the density on a bond between two like atoms of a non-metal or metalloid to those atoms.", "Electrons between the atoms, as in an electride, count as an atom's unless the density has a maximum there.", "The values leave out spin–orbit coupling.", "The remaining notes are on the crystal's structure and ground state.", "r²SCAN+U+rVV10 can choose the wrong magnetic order, or give one to a crystal that really has none.", "With a U, an order of the d orbitals can distort a crystal far more than it really does."], "caution": "The crystal's structure or ground state is in some doubt; see the notes after the results.", "values": {"mean_charges_e": {"V": 1.62, "Te": 0.01, "F": -0.82}, "mean_basin_volumes_Å3": {"V": 11.0, "Te": 35.3, "F": 13.7}}, "structure": {"cell": {"a": 8.211, "b": 3.097, "c": 5.831, "beta": 95.02}, "sites": [["V", "2e", 0, 0.2456, 0.25], ["Te", "2f", 0.5, 0.0088, 0.25], ["F", "4g", 0.1151, 0.2557, 0.9398]], "relaxed_in": "r²SCAN+U+rVV10 (U = 1 eV on V)", "starting_structure": "a calculated one from the Alexandria database"}, "ground_state": {"method": "r²SCAN+U+rVV10", "program": "our DFT code", "energy_above_hull_meV_per_atom": 147, "magnetic_order": "antiferromagnetic"}, "notes_on_the_results": {"notes": ["The remaining notes are on the crystal's structure and ground state.", "The crystal's relaxation began in space group R-3m with 4 atoms in the primitive cell, and didn't keep that symmetry.", "The crystal comes out as a metal with its U, which suits insulators: a U favours moments, and an order of charges or orbitals that would open a gap can be missed."]}, "run_times": {"this_property": ["Our DFT code, r²SCAN+U+rVV10 single point with Bader charges (16 atoms, 864 k-points, spin-polarised): 2.2 min on 16 vCPUs (AMD EPYC)."]}}